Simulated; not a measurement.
{"formula": "YAl3O6", "space_group": "C2/c", "property": "vacancy", "of": {"defect": "Y vacancy", "charge": 0}, "method": {"name": "r²SCAN supercell, relaxed in a fixed cell", "program": "dft", "known_error": "In 25 pure metals the vacancy's energy was 0.3 eV from the measured one on average and up to 1.1 eV off, and five vacancies other than O's in compounds with a gap were 0.2 to 1.1 eV too low; no alloy or metallic compound was checked, and of magnetic compounds only two oxides, whose O vacancies were 0.3 and 0.9 eV too high."}, "notes": ["It is in a supercell of 120 atoms that repeats every 10.0 Å.", "In the compound the chemical potential of Y is at most its element's, and wherever it is lower, the vacancy costs less by as much.", "Only the neutral defect was calculated, though in a crystal with a gap a charged one may cost less.", "The remaining notes are on the crystal's structure and ground state.", "The gap in r²SCAN is typically 20 to 30% too narrow, by our tests."], "caution": "Some of these results are doubtful; see the notes after them.", "structure": {"cell": {"a": 9.83, "b": 8.524, "c": 5.253, "beta": 104.29}, "sites": [["Y", "4e", 0, 0.1819, 0.25], ["Al", "4e", 0, 0.5869, 0.25], ["Al", "8f", 0.2141, 0.1011, 0.7844], ["O", "8f", 0.1015, 0.4113, 0.1199], ["O", "8f", 0.1255, 0.2711, 0.6566], ["O", "8f", 0.1399, -0.0329, 0.5326]], "relaxed_in": "r²SCAN", "starting_structure": "a calculated one from the Alexandria database"}, "values": {"formation_energy_with_its_atom_put_in_its_element_eV": 14.71, "the_same_with_no_atom_moved_eV": 16.2, "element_as": "hcp Y (space group P6_3/mmc, ferromagnetic in r²SCAN, unlike the real metal; the moments lower that metal by about 40 meV per Y atom)", "change_of_net_moment_muB": 3.0}, "ground_state": {"method": "r²SCAN", "program": "dft", "energy_above_hull_meV_per_atom": 42, "magnetic_order": "none"}, "notes_on_the_results": {"notes": ["Relaxing moves the nearest atoms: 8 O by 0.17 Å outwards on average.", "The crystal's gap in r²SCAN is 5.25 eV, and the vacancy leaves 2.0 empty states in it, about 0.6 eV above the valence band, and 1.0 holes in the valence band or near it.", "Many real oxides, nitrides and halides trap a hole on one or two anions beside a cation's vacancy, and a functional without exact exchange tends to spread it. So such a vacancy's empty levels may lie much deeper in the gap, and nothing here shows that it is a shallow acceptor.", "A learned potential (PET-OMat) gave DFT its first guess, and found no other low minimum by pushing the atoms around this vacancy. Eight further starting structures for DFT had a new bond between two of the vacancy's anions, or one anion moved into the empty site. Those gave no clearly lower form. Also relaxed: the same site from a starting structure with an anion in the empty site, 0.45 eV higher (its largest move is O's 2.17 Å and its shortest new contact is O–O at 1.39 Å); the same site from a starting structure with bonded anions, 0.84 eV higher (its largest move is O's 1.50 Å, its shortest new contact is O–O at 1.41 Å and its highest filled level lies about 0.4 eV above the valence band); the same site from a starting structure with bonded anions, 1.18 eV higher (its largest move is O's 1.21 Å and its shortest new contact is O–O at 1.55 Å); the same site from a starting structure with an anion in the empty site, 1.30 eV higher; the same site from a starting structure with bonded anions, 2.08 eV higher; the same site from a starting structure with bonded anions, 2.88 eV higher.", "The remaining notes are on the crystal's structure and ground state.", "The crystal's relaxation moved far from the starting structure."]}, "run_times": {"this_property": ["The learned potential PET-OMat, relaxations of a supercell with a vacancy (119 atoms, 1 defect position): 2.4 min on 16 vCPUs (AMD EPYC).", "r²SCAN relaxation in a fixed cell, 19 runs (8 k-points): from 37 s (120 atoms, 5 steps) to 3.8 min (119 atoms, spin-polarised, 17 steps) on 16 vCPUs (AMD EPYC), summing to 39 min.", "r²SCAN single point, 22 runs (119 atoms, spin-polarised): from 50 s (8 k-points) to 94 s (12 k-points) on 16 vCPUs (AMD EPYC), summing to 24 min.", "r²SCAN single point, 2 runs (20 atoms): 12 s (48 k-points) and 25 s (72 k-points) on 4 vCPUs (AMD EPYC).", "Together these used 18 vCPU-hours.", "Its runs, timed or not, include those on the perfect crystal, but not any shared ones behind its element's energy."]}}